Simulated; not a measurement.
{"formula": "BeGeN2", "space_group": "Pna2_1", "property": "point defect", "of": {"defect": "C on N's site", "site": ["N", "4a", 0.0892, 0.6326, 0.3856]}, "method": {"name": "HSE06 supercell at one k-point, with the atoms held where r²SCAN left them after a search in PBEsol, and corrected for its size", "program": "VASP 6.6.1, with our DFT code for the band gap and the permittivities, and pydefect 0.10.1 for the correction", "known_error": "Only two deep acceptors' levels were checked, which were 0.06 and 0.13 eV deeper than measured."}, "notes": ["Only the nearest neighbours are listed, so longer bonds may be left out.", "The remaining notes are on the crystal's structure and ground state.", "The gap in r²SCAN is typically 20 to 30% too narrow, by our tests."], "caution": "Some of these results are doubtful; see the notes after them.", "structure": {"cell": {"a": 5.144, "b": 5.906, "c": 4.838}, "sites": [["Be", "4a", 0.0803, 0.1251, 0], ["Ge", "4a", 0.09, 0.6246, -0.0002], ["N", "4a", 0.0739, 0.1171, 0.366], ["N", "4a", 0.0892, 0.6326, 0.3856]], "relaxed_in": "r²SCAN", "starting_structure": "a calculated one from the Materials Project"}, "values": {"host_band_gap_eV": 5.03, "stable_charges": [1, 0, -1], "transition_levels": [{"charges": "+1/0", "above_valence_band_eV": 0.02, "below_conduction_band_eV": 5.01}, {"charges": "0/-1", "above_valence_band_eV": 1.42, "below_conduction_band_eV": 3.61}]}, "ground_state": {"method": "r²SCAN", "program": "our DFT code", "energy_above_hull_meV_per_atom": 0, "magnetic_order": "none"}, "notes_on_the_results": {"notes": ["Charges from +1 to −1 were calculated, in a supercell of 128 atoms whose images lie 11.3 Å apart. There, at one mean-value k-point, away from Γ, VASP relaxed seven defect structures with PBEsol, and then, with r²SCAN, the best at each charge that the defect held. A relaxation stops, often at its first step in the second functional, once it is predicted to gain under 4 meV more in the first or 8 meV in the second, and that gain is counted. One that runs out of steps may have up to 50 meV left. The size correction (after Kumagai and Oba) uses a static permittivity of 8.6 to 9.8 by axis. Of two sites it is on the one that is lowest at a charge of −1, by 0.12 eV in PBEsol. Its other charges were started only there, and on another site its levels may differ.", "VASP then ran HSE06 on three of the defect's structures and on the perfect cell, with the atoms held. Those are the states that were stable in r²SCAN or might become so, and the hybrid hasn't tested any other charge. The valence-band top is the perfect cell's highest level, moved by r²SCAN's step from its k-point to the true top, and the gap of 5.0 eV is HSE06's by our DFT code.", "As the Fermi level rises through the gap, the defect's charge goes from +1 to 0, then −1. (+1/0) lies 0.02 eV above the valence-band top and 5.01 eV below the conduction-band bottom. (0/−1) lies 1.42 eV above the valence-band top and 3.61 eV below the conduction-band bottom.", "Counting from the valence-band top, the study from r²SCAN's energies, in the same gap, has (+1/0) at 0.36 eV; (0/−1) at 1.58 eV.", "At a charge of −1, it has 2 Be at 1.76 Å and 2 Ge at 1.86 Å, where N had 2 Be at 1.78 Å and 2 Ge at 1.86 Å. At a charge of 0, with one unpaired electron and 52% of the atoms' spin on one C, it has 2 Be at 1.83 to 1.93 Å and 2 Ge at 1.91 Å, where N had 2 Be at 1.78 Å and 2 Ge at 1.86 Å. At a charge of +1, it has 2 Be at 1.78 to 2.10 Å and 2 Ge at 1.91 Å, where N had 2 Be at 1.78 Å and 2 Ge at 1.86 Å.", "At a charge of +1, HSE06 leaves a force of 0.9 eV/Å, net of any in the perfect cell, on an atom, so that state might gain up to some tenths of an eV by relaxing.", "The level (+1/0) lies so near the valence-band top that the charge +1 may not be stable. HSE06 often makes so wide a gap too narrow, by a few tenths of an eV or, in the widest, by over 2 eV, so levels may lie further from one edge or both than is given, and one just inside the true gap may be missed."]}, "run_times": {"this_property": ["Our DFT code, r²SCAN single point (16 atoms, 72 k-points): 6 s on 4 vCPUs (AMD EPYC).", "Our DFT code, HSE06 single point (16 atoms, 36 k-points): 20 s on 16 vCPUs (AMD EPYC).", "Our DFT code, r²SCAN single point with band energies (16 atoms, 128 k-points, bands at 4 k-points): 9 s on 4 vCPUs (AMD EPYC).", "Our DFT code, r²SCAN DFPT Γ-point phonons, permittivity and Born charges with their ground state (16 atoms, 72 k-points, further k-points of its own for the field's response): 29 s on 16 vCPUs (AMD EPYC).", "pydefect, finite-size charge corrections, 9 runs: 2 to 3 s each on 4 vCPUs (AMD EPYC), summing to 26 s.", "Its runs, timed or not, include those on the perfect crystal, and the semilocal search for the defect's structures."]}}